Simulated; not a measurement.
{"material": "amorphous Si₇₀N₁₃O₉H₈ at 2.172 g/cm³", "nominal_atomic_percent": {"H": 8.0, "N": 13.0, "O": 9.0, "Si": 70.0}, "how_its_cells_were_made": "Learned potentials (NEPs) cooled 6 melts of about 105 atoms (starting temperature 3100 to 3500 K) at 6.9 to 31 K/ps, at the stated density. Of several coolings of each, the amorphous one of lowest energy was annealed by the learned potential PET-MAD. The amorphous ones were 6 from NEP89. VASP, in r²SCAN+rVV10 without spin, then relaxed each glass's atoms at 0 K. Springs hindered gas molecules from forming while it was hot, and O from bonding to C or H. The density is an input. So fast a quench leaves far more dangling bonds than a real film has, and the composition may really crystallise or unmix.", "cell": "Number 3 of 6. One cell's values scatter about the glass's.", "atoms_in_the_cell": {"H": 8, "N": 14, "O": 10, "Si": 74}, "structure": {"method": "A learned potential's quench, last relaxed in r²SCAN+rVV10 by our DFT code.", "cubic_cell_side_angstrom": 12.314, "positions_angstrom": {"H": [[1.22, 10.28, 7.82], [6.21, 10.21, 4.88], [11.47, 5.55, 6.23], [4.12, 11.24, 4.87], [0.21, 7.76, 9.71], [11.78, 10.71, 3.32], [10.48, 9.0, 4.46], [10.84, 10.52, 5.82]], "N": [[7.88, 8.07, 8.85], [8.69, 10.37, 10.32], [9.09, 6.83, 4.14], [6.61, 5.63, 8.4], [8.16, 9.36, 3.35], [5.61, 7.95, 7.15], [4.15, 2.77, 10.63], [6.81, 5.96, 5.6], [8.02, 8.65, 6.03], [9.58, 11.38, 7.89], [9.1, 6.3, 7.19], [6.89, 10.43, 7.98], [8.42, 11.52, 5.24], [8.64, 5.79, 10.22]], "O": [[3.6, 7.34, 3.14], [2.47, 6.33, 5.27], [4.11, 10.1, 7.58], [1.77, 8.06, 1.44], [4.35, 5.5, 6.85], [2.97, 7.61, 7.57], [1.19, 8.1, 3.95], [1.76, 5.23, 7.49], [3.49, 8.77, 5.37], [0.42, 5.91, 2.49]], "Si": [[7.12, 9.47, 1.93], [3.51, 3.48, 1.89], [7.1, 8.81, 7.5], [8.81, 2.62, 8.91], [0.21, 2.69, 1.17], [10.01, 11.31, 11.09], [5.18, 0.69, 8.41], [11.03, 6.64, 12.31], [10.92, 11.89, 8.95], [1.79, 0.96, 8.7], [0.62, 7.58, 2.49], [2.34, 1.63, 0.96], [10.45, 5.16, 7.24], [11.74, 4.95, 1.53], [5.68, 3.06, 2.71], [3.62, 5.59, 0.68], [2.86, 6.17, 6.82], [7.86, 0.74, 4.49], [0.0, 11.52, 2.18], [9.78, 1.93, 3.64], [8.15, 6.39, 8.67], [3.39, 8.34, 11.32], [0.87, 11.11, 9.01], [10.91, 1.01, 1.83], [10.94, 1.78, 8.16], [7.67, 9.96, 4.89], [3.62, 1.2, 10.06], [9.13, 0.69, 0.26], [5.4, 9.48, 10.66], [2.7, 7.69, 4.42], [2.59, 6.07, 10.92], [5.16, 11.07, 0.06], [0.36, 2.84, 9.2], [11.46, 4.8, 9.5], [3.11, 12.1, 11.85], [5.26, 10.72, 8.62], [9.74, 3.98, 2.34], [7.15, 11.82, 1.08], [1.99, 0.25, 3.04], [9.6, 8.39, 3.44], [6.9, 4.55, 4.46], [4.97, 1.39, 6.19], [5.86, 5.71, 12.21], [9.88, 11.59, 6.18], [11.87, 10.27, 0.18], [4.19, 11.59, 3.42], [4.76, 9.78, 1.98], [1.07, 1.51, 4.98], [3.42, 7.81, 1.51], [7.19, 1.09, 9.53], [8.9, 3.13, 0.24], [2.13, 3.71, 8.03], [0.29, 6.54, 10.57], [8.3, 5.72, 2.99], [8.32, 6.94, 5.69], [5.81, 6.21, 6.98], [10.97, 1.4, 5.65], [6.11, 0.66, 2.94], [7.41, 7.06, 1.1], [7.12, 2.57, 5.82], [11.04, 8.42, 1.51], [8.85, 6.97, 11.54], [2.68, 1.9, 6.67], [1.56, 2.84, 3.13], [6.62, 3.57, 0.59], [9.31, 3.15, 6.71], [7.84, 8.84, 10.42], [8.15, 11.26, 8.87], [9.44, 4.23, 10.49], [3.66, 4.25, 9.76], [5.94, 2.78, 10.81], [4.06, 8.65, 6.9], [1.68, 10.22, 11.16], [5.89, 4.99, 9.85]]}}, "density": {"method": "It's an input.", "g_per_cm3": 2.17}, "pressure": {"method": "The static pressure at that density, in r²SCAN+rVV10 by our DFT code.", "known_error": "It was within 1.5 GPa of VASP's in 19 films. It depends on the quench, and isn't a prediction of a deposited film's stress.", "gpa": -2.2}, "thermal_conductivity": {"method": "Calculated by the harmonic theory of Allen and Feldman, in r²SCAN+rVV10 without spin, by our plane-wave PAW DFT code. That relaxed the cell's atoms again at its volume, to 0.003 eV/Å, and found its force constants by perturbation theory, at 500 eV and the k-point (¼, ¼, ¼). They were interpolated to 4×4×4 wavevectors, with the long-ranged forces of the Born charges. A mode's diffusivity sums its couplings to the others by the heat flux, and we gave that sum's delta function a Gaussian's standard deviation of 1.2 meV, which is four spacings of the lower half of the modes. The modes have Bose–Einstein statistics, and the structure is frozen at every temperature. Anharmonicity, the long free paths of sound waves, any electrons' heat and a film's interfaces are left out.", "known_error": "It failed its check, and can read far too low. For 17 films of silicon nitride, silicon and carbon at room temperature, it gave a median 0.7 of the measured value, and 0.4 to 1.0 for eight in ten. It told them apart no better than one constant does. Hydrogenated silicon came out at a third of the measured value, and a bulk diamond-like carbon at under a tenth. Three carbon films read 0.8 to 1.5 at room temperature, and 0.4 to 0.9 at 100 K.", "at_300_k_w_per_m_k": 0.608, "along_x_y_and_z_at_300_k_w_per_m_k": [0.607, 0.625, 0.591], "by_temperature_w_per_m_k": {"100 K": 0.352, "150 K": 0.471, "200 K": 0.54, "250 K": 0.581, "300 K": 0.608, "400 K": 0.638, "500 K": 0.653, "600 K": 0.662}}, "dielectric_response": {"method": "Perturbation theory in r²SCAN+rVV10 by our DFT code, on a shifted 2×2×2 mesh, with the ions' part from the harmonic modes at Γ. One soft mode can dominate that part in a cell.", "known_error": "These weren't checked against measurements, and defect levels in a quenched cell's gap can inflate them. In 16 cells the electronic constant was a median 7% above that of a method in VASP, and the static one 11%.", "electronic_dielectric_constant": 11.6, "static_dielectric_constant": 13.9, "mean_born_charges_e": {"H": -0.57, "N": -3.04, "O": -2.22, "Si": 0.94}}, "run_times": ["r²SCAN+rVV10 relaxation, perturbation theory with a field and Allen–Feldman sums in our DFT code (106 atoms): 1,960 s on 16 vCPUs (AMD EPYC)."]}